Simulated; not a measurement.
{"formula": "CoAl2Cr3S8", "space_group": "R3m", "property": "magnetic ground state among collinear orders", "method": {"name": "r²SCAN", "program": "dft", "known_error": "On insulators without a U in our tests, it told rightly whether a magnet has a net moment or is an antiferromagnet in 124 of 135, missed measured ordered moments by 0.4 μB on average, and gave an order to 9 of 22 that really have none. Its competing phases and elements may have used one too. Put on one zero, their energies agreed within 0.13 meV per atom in nine of ten, but about one magnetic run in fifty ended in another state."}, "notes": ["The moments are spins alone, and a site's is that within a sphere whose radius is about 0.4 of its atom's shortest bond.", "A label such as S1 counts that element's sites, in the structure's order.", "r²SCAN's large moments can open a gap in a chalcogenide or pnictide of Fe, Co or Ni that is really a metal, as FeSe is, though a real gap may also be over twice as wide."], "caution": "Some of these results are doubtful; see the notes after them.", "values": {"magnetic_order": "antiferromagnetic", "kind_of_order_is_decided_in_this_method": true, "net_moment_μB_per_formula_unit": 0.0, "site_moments_μB": {"Co": [1.87, -1.87], "Cr": [2.77, -2.77], "S1": [0.04, -0.04], "S2": [0.06, -0.06], "S3": [0.07, -0.07], "S4": [0.03, -0.03]}, "list_of_orders": [{"order": "the ground state's order (spins opposed in none of the Cr–Cr pairs at 3.42 Å, none at 3.59 Å, none of the Co–Cr pairs at 4.07 Å and all at 4.15 Å)", "energy_meV_per_magnetic_atom": -41}, {"order": "spins opposed in none of the Cr–Cr pairs at 3.42 Å, 2/3 at 3.59 Å, none of the Co–Cr pairs at 4.07 Å and 2/3 at 4.15 Å", "energy_meV_per_magnetic_atom": -31}, {"order": "Co opposed to Cr (spins opposed in none of the Cr–Cr pairs at 3.42 Å, none at 3.59 Å, all of the Co–Cr pairs at 4.07 Å and all at 4.15 Å)", "energy_meV_per_magnetic_atom": -29}, {"order": "parallel spins", "energy_meV_per_magnetic_atom": 0}]}, "structure": {"cell": {"a": 7.009, "c": 17.327}, "sites": [["Co", "3a", 0, 0, 0], ["Al", "3a", 0, 0, 0.2532], ["Al", "3a", 0, 0, 0.6356], ["Cr", "9b", 0.1706, 0.8294, 0.4605], ["S", "3a", 0, 0, 0.3851], ["S", "3a", 0, 0, 0.8689], ["S", "9b", 0.1586, 0.8414, 0.7156], ["S", "9b", 0.1777, 0.8223, 0.2107]], "relaxed_in": "r²SCAN", "starting_structure": "a calculated one, made by putting other elements into a structure from the Materials Project or the Crystallography Open Database and relaxing it with the learned potential PET-OMat"}, "ground_state": {"method": "r²SCAN", "program": "dft", "energy_above_hull_meV_per_atom": 0}, "notes_on_the_results": {"notes": ["By their coarse meshes of k-points, the list's energies can be several meV off.", "Spins are parallel out to 4.08 Å, and opposed in all of the Co–Cr pairs at 4.14 Å. The spins form (001) layers 2.2 to 3.6 Å apart, two up and two down.", "This is the lowest state found from 15 collinear starts. The list's distances and energies, per Co or Cr atom, are from rougher runs with fewer k-points, on the structure relaxed from parallel spins. With the two compared states relaxed and with the full k-points, this state lies 42 meV per Co or Cr atom below parallel spins. The list leaves out further states, from −9.2 up. In the list, the state at 0 is a metal."]}}